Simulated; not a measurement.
{"formula": "CdSnF6", "space_group": "R-3", "property": "point defect", "of": {"defect": "Cd on Sn's site"}, "method": {"name": "DD-RSH-CAM supercell at one k-point, with the atoms held where r²SCAN left them after a search in PBEsol, and corrected for its size", "program": "VASP 6.6.1, with our DFT code for the band gap and the permittivities, and pydefect 0.10.1 for the correction"}, "notes": ["Charges from +2 to −2 were calculated, in a supercell of 48 atoms whose images lie 9.5 Å apart. There, at one mean-value k-point, away from Γ, VASP relaxed 17 defect structures with PBEsol, and then, with r²SCAN, the best at each charge that the defect held. A relaxation stops, often at its first step in the second functional, once it is predicted to gain under 4 meV more in the first or 8 meV in the second, and that gain is counted. One that runs out of steps may have up to 50 meV left. The size correction (after Kumagai and Oba) uses a static permittivity of 5.4 to 6.0 by axis.", "No charge more negative than −2 was calculated, so any level at which this Cd takes electrons into its own s shell is missing. Each charge's spin was chosen at a k-point that splits degenerate levels, and in PBEsol unless another came close there, so a higher one may be the true one. Only the nearest neighbours are listed, so longer bonds may be left out.", "In our tests on seven alkali halides, DD-RSH-CAM's gap was within 0.45 eV of the measured one in five, and 0.8 and 1.3 eV too wide in the two fluorides. So this gap may be too wide, and levels may lie nearer one edge or both than is given.", "The remaining notes are on the crystal's structure and ground state.", "The gap of a halide in r²SCAN is typically 25 to 35% too narrow, by our tests."], "caution": "Some of these results are doubtful; see the notes after them.", "structure": {"cell": {"a": 5.287, "c": 14.849}, "sites": [["Cd", "3a", 0, 0, 0], ["Sn", "3b", 0, 0, 0.5], ["F", "18f", 0.0158, 0.3109, 0.5775]], "relaxed_in": "r²SCAN", "starting_structure": "a calculated one from the Materials Project"}, "values": {"host_band_gap_eV": 10.35, "stable_charges": null, "transition_levels": [{"charges": "+1/0", "above_valence_band_eV": null, "below_conduction_band_eV": null}, {"charges": "0/-1", "above_valence_band_eV": null, "below_conduction_band_eV": null}, {"charges": "-1/-2", "above_valence_band_eV": 5.05, "below_conduction_band_eV": 5.29}]}, "ground_state": {"method": "r²SCAN", "program": "our DFT code", "energy_above_hull_meV_per_atom": 0, "magnetic_order": "none"}, "notes_on_the_results": {"notes": ["VASP then ran DD-RSH-CAM on five of the defect's structures and on the perfect cell, with the atoms held. Those are the states that were stable in r²SCAN or might become so, and the hybrid hasn't tested any other charge. The valence-band top is the perfect cell's highest level, moved by r²SCAN's step from its k-point to the true top, and the gap of 10.3 eV is DD-RSH-CAM's by our DFT code. These values leave out spin–orbit coupling, which hardly changes the ground state's gap. DD-RSH-CAM's share of exact exchange falls from 100% at short range to 45% at long range, which is the inverse of the crystal's electronic permittivity, and is half way between at 0.3 Å.", "The study in r²SCAN has these doubts. At a charge of 0 the second hole comes out 2.46 eV less deep than the first, but from plain r²SCAN, which tends to spread such carriers. So that charge may well lie lower, and its energy and levels aren't settled. By this method a hole also traps itself in the perfect crystal, by 1.47 eV, so no more than the rest of its depth binds it to the defect. Whether a charge more positive than 0 is stable isn't known, since that turns on an energy that this method can't give. The hybrid ran only on its structures, so a level beside a charge of 0 isn't settled here either.", "As the Fermi level rises through the gap, the defect's charge seems to go from +1 to 0, then −1, then −2. (+1/0) isn't settled, and came out 3.93 eV above the valence-band top and 6.42 eV below the conduction-band bottom. (0/−1) isn't settled, and came out 4.24 eV above the valence-band top and 6.10 eV below the conduction-band bottom. (−1/−2) lies 5.05 eV above the valence-band top and 5.29 eV below the conduction-band bottom.", "Counting from the valence-band top, the study from r²SCAN's energies, in HSE06's gap of 6.3 eV, has (+1/0) at 0.64 eV; (0/−1) unsettled at 1.75 eV; (−1/−2) at 4.21 eV. That puts (+1/0) 5.62 eV and (−1/−2) 2.04 eV below HSE06's conduction-band bottom. That study's energy at a charge of −1 isn't plain r²SCAN's, whose self-interaction tends to spread a carrier. The trapped hole's energy is taken from its orbital, as calculated in the same structure without that carrier. Not all of that study's levels are settled.", "At a charge of −2, it has 6 F at 2.21 Å, where Sn had 6 F at 1.97 Å. At a charge of −1, with one unpaired electron and 99% of the atoms' spin on four F and one Cd, it has 6 F at 2.05 to 2.20 Å, where Sn had 6 F at 1.97 Å. At a charge of 0, with two unpaired electrons and 98% of the atoms' spin on six F and one Cd, it has 6 F at 2.08 Å, where Sn had 6 F at 1.97 Å. At a charge of +1, with one unpaired electron and 78% of the atoms' spin on three F, it has 4 F at 2.02 to 2.13 Å, where Sn had 6 F at 1.97 Å (of which 2 F are now 2.54 to 3.48 Å away), and lies 1.2 Å off the site, and one F atom has moved 2.2 Å off its site, and two F have formed a bond of 1.49 Å.", "At a charge of +1, DD-RSH-CAM leaves a force of 1.6 eV/Å, net of any in the perfect cell, on an atom, so that state might gain up to some tenths of an eV by relaxing. With self-interaction taken out, the study in r²SCAN traps a hole 4.21 eV from the valence-band top, at a charge of −1. Methods can differ by half an eV or more on such a carrier, even on one structure."], "on_the_method": {"known_error": "This sort of defect wasn't checked systematically, but donors' levels deeper than 0.1 eV were 0.4 eV from measured ones on average, and anion vacancies' 0.2 eV."}}, "run_times": {"this_property": ["Our DFT code, r²SCAN DFPT permittivity and Born charges with their ground state (8 atoms, 98 k-points, further k-points of its own for the field's response): 8 s on 16 vCPUs (Intel Xeon).", "Our DFT code, RPA@r²SCAN dielectric matrix at one q-point with its ground state (8 atoms, 4 k-points, 1,076 empty bands, 150 eV screening cutoff): 7 s on 16 vCPUs (AMD EPYC).", "Our DFT code, DD-RSH-CAM single point (8 atoms, 50 k-points): 11 s on 16 vCPUs (AMD EPYC).", "Our DFT code, DD-RSH-CAM's screened stand-in single point with band energies (8 atoms, 50 k-points, bands at 1 k-point): 21 s on 16 vCPUs (AMD EPYC).", "Our DFT code, r²SCAN single point (8 atoms, 98 k-points): 4 s on 4 vCPUs (AMD EPYC 9R45).", "Our DFT code, HSE06 single point with band energies (8 atoms, 50 k-points, bands at 1 k-point): 19 s on 16 vCPUs (AMD EPYC).", "Our DFT code, r²SCAN single point with band energies (8 atoms, 196 k-points, bands at 4 k-points): 7 s on 4 vCPUs (Intel Xeon).", "Our DFT code, r²SCAN DFPT Γ-point phonons, permittivity and Born charges with their ground state (8 atoms, 98 k-points, further k-points of its own for the field's response): 18 s on 16 vCPUs (AMD EPYC).", "pydefect, finite-size charge corrections, 29 runs: 2 to 4 s each on 4 vCPUs (AMD EPYC), summing to 75 s.", "Its runs, timed or not, include those on the perfect crystal, and the semilocal search for the defect's structures."]}}